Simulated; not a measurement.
{"material": "amorphous SiO₂/largely crystalline HfO₂ with an oxide layer of Mo, at 3.6×10¹⁴ cations/cm²", "family": "thinner and thicker dipole layers between amorphous silica and largely crystalline hafnia", "design": {"dopant": "Mo", "codopant": null, "share": 50, "cations": 4}, "added_cations_1e14_per_cm2": {"Mo": 3.63}, "method": "Learned potentials made this structure. NEP89 quenched the two films, and PET-MAD relaxed them, and then, with every mass set to 25 u, melted the middle of the stack at 5000 K, held it at 3200 K for 4.5 ps, cooled it to 1400 K in 9 ps and then to 100 K, and relaxed it. r²SCAN at 500 eV (PAW, Γ point, dipole correction) then relaxed it for up to 12 steps, towards 0.12 eV/Å. Atoms tagged 0 stayed where the potentials put them, and those tagged 2 moved as one body. The undoped stacks' and crystalline oxides' values were calculated beforehand in the DFT code, with the same PAW files. A threshold shift is the vacuum step of a blank, which is the same stack with a layer of HfO₂, less this stack's. The blank's layer has as many cations as this one. What HSE06 adds to the blank is taken from a blank with eight. No cell was tested for whether bonds still join the silica to the hafnia.", "check_against_measurements": "At this dose the method failed its check. With La, Al and Y, mean shifts from the blank were 0.165 V off, where predicting no shift gives 0.166, though the three came out in the measured order. From the stack with no layer, which wasn't the check's zero, they were 0.05 V off. The measured values were interpolated or scaled from other doses, and the other elements and quantities are unchecked at this one. No measured shift was compared for Mo.", "limits": "There is no silicon channel, gate metal or fixed charge, and the layer was put at the interface by hand. The potentials have no explicit long-range electrostatics. PET-MAD's energies favour large dipoles more than r²SCAN's do, so it probably exaggerates differences between layers. The slab's free faces can set its gap. The melt's height is fixed by an assumed volume for each oxide, which the added thickness mostly repeats.", "note": "This is one small glass. Its step scatters from glass to glass by 0.6 to 1.2 V, depending on the layer, so only the mean of many is a prediction. A state's shares are as the DFT code divides it among the atoms, and another division would give other shares.", "zero_of_the_shifts": "The blank only adds HfO₂ to HfO₂, which should shift nothing, yet its vacuum step lies 0.21 ± 0.05 V from that of the stack with no layer, for an unknown cause. So the zero of these shifts is unsure by about that much, and those from the blank were mostly more negative than the measured ones. This layer's mean shift is negative from the blank and positive from the stack with no layer, so the calculation doesn't show which way it moves a threshold.", "r2SCAN": {"vacuum_step_hafnia_less_silica_eV": -1.14, "slab_gap_eV": 2.343, "highest_filled_state_shares": {"Si": 0.0, "O": 0.95, "Hf": 0.05, "Mo": 0.0}, "lowest_empty_state_shares": {"Si": 0.01, "O": 0.37, "Hf": 0.02, "Mo": 0.59}, "threshold_shift_V": -0.012, "largest_force_left_eV_per_angstrom": 0.116, "dopants": {"Mo": {"effective_coordination_number": 4.08, "oxygen_bond_angstrom": 1.789, "share_of_its_oxygens_on_Si": 0.44, "share_of_its_oxygens_on_Hf": 0.39}}, "Si_O_Si_bridges": 44, "oxygens_on_one_Si": 8, "O_O_bonds": 0}, "structure_from_the_learned_potentials": {"cell_angstrom": [10.5, 10.5, 29.0], "elements": "Si O O O O Si O Si O O O O O O O O Si O O O O Si Si O Si Si Si Si O O O O O O O O O Si O O O Si Si O O O Si O Si Si Si Si O O Si O O O O O O O Si Si O O Si Si O Si O O Hf O O O Hf O O Hf O Hf Hf Hf O O O Hf Hf Hf O O O O O O O O O O O Hf O Hf Hf O O O Hf Hf O Hf O Hf O O O O O Hf Hf O O O O O Hf O O O O Hf Hf O Hf O O O O O O O Hf Hf O O Mo Mo O O Mo O O O O O O O O Mo", "tags": "1111100110011010000000000111011101111111110010011001101101101011000000012121111111212112121212121221222211211111112122222122211122122111222212221111111111111111", "positions_angstrom": [[1.594, 8.919, 12.544], [6.062, 3.881, 11.399], [8.086, 9.626, 13.074], [7.53, 8.236, 15.296], [4.162, 0.221, 10.469], [8.188, 0.898, 6.934], [1.486, 5.811, 5.285], [2.806, 0.669, 11.196], [0.151, 6.226, 12.125], [5.612, 6.841, 7.282], [10.018, 4.666, 8.545], [8.136, 3.062, 10.029], [9.557, 4.407, 13.609], [2.063, 1.444, 7.905], [8.743, 8.971, 10.495], [3.98, 1.221, 5.957], [5.26, 0.381, 6.527], [0.76, 6.857, 7.601], [5.217, 0.581, 8.128], [10.128, 4.132, 6.038], [8.543, 2.496, 7.261], [6.962, 6.324, 8.08], [1.515, 7.2, 6.194], [6.756, 0.891, 6.122], [4.861, 9.972, 9.236], [1.585, 6.216, 11.389], [9.378, 2.142, 10.555], [8.03, 9.585, 14.673], [9.312, 0.175, 5.96], [2.812, 2.264, 11.523], [8.386, 5.248, 11.319], [2.562, 5.047, 11.934], [3.102, 7.544, 6.408], [0.071, 9.417, 12.3], [2.544, 10.238, 12.493], [2.102, 7.751, 11.522], [6.25, 9.404, 9.851], [10.476, 3.126, 13.277], [1.628, 0.164, 10.187], [10.276, 1.667, 9.292], [6.64, 5.379, 9.383], [5.768, 3.726, 12.972], [1.259, 4.335, 5.999], [4.125, 8.691, 8.543], [1.512, 5.836, 9.84], [7.865, 5.227, 7.215], [2.407, 1.551, 6.275], [1.754, 8.23, 13.993], [9.219, 5.672, 12.626], [0.943, 5.465, 8.422], [9.067, 4.085, 7.294], [7.724, 9.15, 9.247], [6.253, 2.233, 13.483], [0.387, 9.993, 7.824], [9.088, 9.829, 11.818], [8.503, 2.476, 16.373], [1.448, 0.438, 5.579], [8.838, 0.862, 11.37], [4.188, 3.667, 13.302], [7.754, 7.709, 8.513], [10.315, 2.88, 11.672], [8.077, 10.421, 8.279], [7.308, 4.402, 10.497], [2.774, 3.562, 12.539], [0.643, 8.482, 5.642], [5.111, 9.277, 6.203], [0.287, 9.986, 6.201], [4.492, 8.036, 7.086], [2.027, 2.975, 5.541], [0.948, 0.635, 8.826], [1.867, 4.512, 7.502], [1.553, 3.324, 13.572], [8.417, 9.696, 22.176], [8.731, 6.214, 20.046], [4.536, 9.689, 23.662], [6.441, 0.882, 18.101], [9.969, 0.915, 19.631], [5.308, 7.016, 14.564], [5.987, 9.691, 19.881], [2.206, 6.12, 18.321], [10.153, 7.459, 15.621], [4.879, 7.936, 19.609], [0.582, 0.935, 23.273], [2.328, 9.55, 18.281], [7.302, 0.947, 21.893], [9.127, 0.493, 17.816], [5.992, 6.222, 19.878], [5.834, 0.942, 23.287], [7.431, 6.23, 18.38], [3.174, 6.18, 22.182], [3.513, 7.923, 18.134], [1.727, 9.682, 23.7], [7.304, 5.888, 16.286], [4.536, 6.184, 23.664], [3.492, 4.399, 18.05], [1.729, 6.18, 23.701], [0.745, 9.826, 19.526], [6.982, 6.196, 23.715], [1.732, 2.681, 23.7], [3.445, 6.154, 20.019], [4.586, 4.44, 21.699], [0.584, 7.933, 23.278], [4.582, 0.937, 21.701], [0.584, 4.433, 23.276], [2.261, 2.794, 18.313], [3.293, 0.942, 18.112], [4.539, 2.692, 23.656], [5.896, 2.69, 19.77], [7.266, 2.874, 18.225], [10.118, 7.9, 19.544], [0.71, 2.51, 19.596], [4.85, 0.921, 19.566], [1.008, 4.436, 18.027], [10.093, 4.434, 19.531], [9.829, 0.947, 21.689], [3.392, 2.718, 20.029], [9.834, 7.941, 21.694], [4.587, 7.932, 21.704], [9.787, 9.696, 23.647], [5.833, 4.442, 23.289], [8.42, 6.196, 22.182], [1.72, 9.596, 16.329], [7.304, 7.944, 21.896], [6.982, 2.694, 23.709], [6.979, 9.694, 23.706], [8.68, 9.712, 20.056], [4.822, 4.48, 19.602], [3.486, 9.691, 20.047], [2.056, 0.932, 21.885], [9.788, 6.191, 23.655], [8.624, 2.572, 19.903], [8.418, 2.697, 22.178], [3.172, 9.683, 22.183], [0.732, 6.171, 19.799], [7.429, 9.601, 18.422], [8.678, 4.482, 18.17], [9.831, 4.444, 21.693], [2.06, 7.931, 21.892], [7.304, 4.449, 21.898], [2.056, 4.432, 21.887], [9.425, 10.143, 15.346], [9.79, 2.692, 23.649], [5.835, 7.94, 23.291], [3.172, 2.684, 22.178], [6.577, 4.806, 13.819], [8.334, 6.755, 13.397], [1.27, 7.892, 15.748], [5.702, 1.502, 15.092], [6.936, 0.159, 15.289], [5.756, 2.683, 16.35], [9.779, 1.338, 16.069], [0.999, 7.834, 17.979], [4.132, 0.91, 14.991], [8.74, 7.934, 18.129], [6.197, 4.533, 18.113], [10.056, 1.919, 14.29], [0.783, 1.808, 16.853], [2.205, 6.443, 16.204], [6.258, 7.982, 18.05], [6.908, 6.499, 14.701]]}, "structure_after_r2SCAN": {"cell_angstrom": [10.5, 10.5, 29.0], "elements": "Si O O O O Si O Si O O O O O O O O Si O O O O Si Si O Si Si Si Si O O O O O O O O O Si O O O Si Si O O O Si O Si Si Si Si O O Si O O O O O O O Si Si O O Si Si O Si O O Hf O O O Hf O O Hf O Hf Hf Hf O O O Hf Hf Hf O O O O O O O O O O O Hf O Hf Hf O O O Hf Hf O Hf O Hf O O O O O Hf Hf O O O O O Hf O O O O Hf Hf O Hf O O O O O O O Hf Hf O O Mo Mo O O Mo O O O O O O O O Mo", "tags": "1111100110011010000000000111011101111111110010011001101101101011000000012121111111212112121212121221222211211111112122222122211122122111222212221111111111111111", "positions_angstrom": [[1.596, 8.823, 12.614], [6.062, 3.909, 11.431], [8.123, 9.546, 13.105], [7.564, 8.224, 15.424], [4.151, 0.19, 10.478], [8.188, 0.898, 6.934], [1.486, 5.811, 5.285], [2.792, 0.594, 11.229], [0.148, 6.166, 12.178], [5.612, 6.841, 7.282], [10.018, 4.666, 8.545], [8.173, 3.064, 10.112], [9.552, 4.364, 13.683], [2.063, 1.444, 7.905], [8.744, 8.951, 10.498], [3.98, 1.221, 5.957], [5.26, 0.381, 6.527], [0.76, 6.857, 7.601], [5.217, 0.581, 8.128], [10.128, 4.132, 6.038], [8.543, 2.496, 7.261], [6.962, 6.324, 8.08], [1.515, 7.2, 6.194], [6.756, 0.891, 6.122], [4.861, 9.972, 9.236], [1.568, 6.145, 11.416], [9.404, 2.117, 10.623], [8.084, 9.526, 14.708], [9.312, 0.175, 5.96], [2.807, 2.175, 11.609], [8.364, 5.263, 11.406], [2.519, 4.939, 11.914], [3.102, 7.544, 6.408], [0.088, 9.337, 12.306], [2.55, 10.136, 12.511], [2.125, 7.66, 11.598], [6.254, 9.406, 9.845], [10.478, 3.076, 13.386], [1.628, 0.137, 10.182], [10.289, 1.67, 9.331], [6.686, 5.38, 9.399], [5.766, 3.759, 13.005], [1.259, 4.335, 5.999], [4.125, 8.691, 8.543], [1.482, 5.832, 9.852], [7.865, 5.227, 7.215], [2.407, 1.551, 6.275], [1.696, 8.148, 14.077], [9.217, 5.64, 12.716], [0.943, 5.465, 8.422], [9.067, 4.085, 7.294], [7.729, 9.149, 9.25], [6.305, 2.292, 13.53], [0.387, 9.993, 7.824], [9.11, 9.774, 11.837], [8.484, 2.356, 16.532], [1.448, 0.438, 5.579], [8.867, 0.813, 11.404], [4.187, 3.658, 13.326], [7.754, 7.709, 8.513], [10.326, 2.816, 11.776], [8.077, 10.421, 8.279], [7.326, 4.411, 10.541], [2.761, 3.494, 12.59], [0.643, 8.482, 5.642], [5.111, 9.277, 6.203], [0.287, 9.986, 6.201], [4.492, 8.036, 7.086], [2.027, 2.975, 5.541], [0.948, 0.635, 8.826], [1.867, 4.512, 7.502], [1.562, 3.28, 13.656], [8.325, 9.51, 22.31], [8.64, 6.034, 20.178], [4.444, 9.504, 23.797], [6.362, 0.708, 18.21], [9.864, 0.74, 19.756], [5.337, 7.103, 14.589], [5.906, 9.525, 20.01], [2.108, 5.948, 18.448], [10.117, 7.354, 15.734], [4.791, 7.764, 19.746], [0.49, 0.749, 23.408], [2.242, 9.375, 18.435], [7.21, 0.762, 22.027], [9.085, 0.303, 17.894], [5.901, 6.048, 20.018], [5.742, 0.756, 23.421], [7.332, 6.061, 18.512], [3.082, 5.995, 22.316], [3.428, 7.751, 18.271], [1.635, 9.497, 23.835], [7.163, 5.851, 16.396], [4.444, 5.998, 23.798], [3.404, 4.221, 18.178], [1.636, 5.994, 23.835], [0.648, 9.66, 19.659], [6.889, 6.01, 23.849], [1.639, 2.495, 23.834], [3.348, 5.976, 20.148], [4.494, 4.254, 21.833], [0.492, 7.747, 23.412], [4.49, 0.752, 21.836], [0.491, 4.247, 23.411], [2.178, 2.618, 18.452], [3.212, 0.764, 18.256], [4.447, 2.506, 23.79], [5.81, 2.517, 19.873], [7.179, 2.716, 18.324], [10.03, 7.731, 19.672], [0.62, 2.316, 19.722], [4.772, 0.747, 19.693], [0.916, 4.264, 18.175], [9.996, 4.259, 19.66], [9.737, 0.761, 21.824], [3.307, 2.544, 20.166], [9.742, 7.755, 21.828], [4.494, 7.746, 21.838], [9.694, 9.51, 23.782], [5.741, 4.257, 23.423], [8.327, 6.01, 22.316], [1.7, 9.436, 16.469], [7.212, 7.758, 22.031], [6.89, 2.508, 23.843], [6.887, 9.508, 23.84], [8.581, 9.548, 20.179], [4.73, 4.307, 19.73], [3.401, 9.507, 20.183], [1.963, 0.747, 22.02], [9.696, 6.005, 23.789], [8.531, 2.392, 20.015], [8.325, 2.511, 22.312], [3.08, 9.498, 22.318], [0.636, 6.0, 19.929], [7.339, 9.426, 18.537], [8.59, 4.326, 18.289], [9.739, 4.258, 21.827], [1.968, 7.745, 22.026], [7.212, 4.264, 22.032], [1.964, 4.246, 22.021], [9.494, 10.059, 15.361], [9.698, 2.506, 23.784], [5.743, 7.754, 23.425], [3.08, 2.498, 22.313], [6.544, 4.848, 13.866], [8.367, 6.725, 13.527], [1.241, 7.76, 15.844], [5.758, 1.478, 15.096], [7.006, 0.151, 15.252], [5.773, 2.566, 16.436], [9.754, 1.226, 16.184], [0.921, 7.672, 18.107], [4.2, 0.872, 14.931], [8.656, 7.758, 18.266], [6.107, 4.372, 18.238], [10.047, 1.904, 14.43], [0.761, 1.668, 16.975], [2.135, 6.294, 16.317], [6.165, 7.816, 18.192], [6.896, 6.501, 14.797]]}, "run_times": ["melt and quench of 2 cells with the learned potential PET-MAD, 64 runs (160 atoms): 2,015 to 5,347 s each on 4 vCPUs (AMD EPYC, Intel Xeon).", "r²SCAN relaxation, 128 runs (160 atoms): 120 to 696 s each on 16 vCPUs (AMD EPYC, Intel Xeon).", "HSE06 single point, 4 runs (160 atoms): 704 to 788 s each on 16 vCPUs (AMD EPYC, Intel Xeon)."]}